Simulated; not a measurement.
{"reaction": "PCl2(SH) → PCl2 + SH", "what": "Loss of SH from dichloro(sulfanyl)phosphine as a radical, in the gas", "ligands": {"SH": "sulfanyl"}, "about": "Each species is calculated as one uncharged molecule in vacuum, in its lowest form found, whatever its form in a real solid, liquid or vapour. Molecules are chosen to fill series, and some have never been made.", "series": ["Loss of SH from MCl2(SH) as a radical, in the gas", "Loss of X from PCl2X as a radical, in the gas", "Loss of SH from P(SH)Z2 as a radical, in the gas"], "method": {"program": "The DFT code, in Gaussian basis sets, with all electrons and scalar relativity (X2C).", "structures": "Shapes, conformers and spins were searched with the learned potential OrbMol-v2. The lowest few of each spin were then relaxed in PBE0-D3(BJ), which also gave the harmonic vibrations. That used x2c-TZVPPall on C and H, and the energies' basis on other atoms.", "energies": "Single points on those structures, each with a search for lower electronic states, in x2c-TZVPPall (quadruple zeta from K on) with added diffuse functions, and with no counterpoise correction. Open shells are unrestricted, and so is a singlet where that lowers it. Each species has the spin that is lowest in ωB97M-V, which is the main method. ωB97M(2) is a double hybrid.", "CCSD(T)": "On restricted Hartree–Fock orbitals, in x2c-TZVPPall, plus MP2's change on going to x2c-QZVPPall with added diffuse functions. Hf to Hg instead have cc-pwCVTZ-PP and cc-pwCVQZ-PP, with core potentials. The valence is correlated, with any shells just under it, and the rest is frozen. It isn't extrapolated to a complete basis.", "thermal_terms": "An ideal gas at 1 bar, of rigid rotors with PBE0-D3(BJ)'s unscaled harmonic vibrations. The entropy of modes under about 100 cm⁻¹ is damped by Grimme's formula. Only one conformer counts, so entropies and free energies of floppy molecules are rough. All the methods share these terms, and the spin–orbit shift.", "charges_and_bond_orders": "Intrinsic charges and spin populations come from the DFT code's own form of intrinsic atomic orbitals, and bond orders are Wiberg–Mayer indices in similar orbitals.", "spin_orbit_coupling": "Only degenerate radicals' first-order lowering is counted, from their PBE0 orbitals, or for a free atom from the DFT code's built-in PBE atom."}, "check_against_measurements": "This reaction counts as unchecked, as the check had too few cases like it. On 36 measured main-group bond enthalpies (nearly all to H, halogens or alkyls, and none of them to Ga or In), ωB97M-V is off by a mean of 10 kJ/mol (3.1%), and passes the marks that were set beforehand.", "check_of_the_search": "Of 139 random reactions that were searched again, with 2.5 times the effort and other random starts, 0 of 263 species and 2 of 32 saddles came out over 4 kJ/mol lower. The largest fall in a barrier was 41 kJ/mol (13%). The reaction enthalpies moved by a mean of 0.1 kJ/mol (0.04%). That leaves out 1 whose repeat hadn't ended.", "products_less_reactants": {"enthalpy_at_298_K_kJ_per_mol": {"ωB97M-V": 262.1, "PBE0-D3(BJ)": 257.1, "r²SCAN-D4": 250.5, "ωB97M(2)": 261.1, "CCSD(T)": 253.4}, "agreement": "The 5 values agree on its sign. They span 12 kJ/mol, or 4% of ωB97M-V's.", "its_parts_kJ_per_mol": {"ωB97M-V electronic energy": 271.5, "spin–orbit shift": -2.3, "PBE0-D3(BJ) zero-point energy": -11.0, "heating to 298 K": 3.8}, "PBE0-D3(BJ)_entropy_at_298_K_J_per_mol_K": 144, "ωB97M-V_Gibbs_energy_at_1_bar_kJ_per_mol": {"298 K": 219, "500 K": 190, "700 K": 161}, "D3(BJ)_dispersion's_part_of_PBE0's_value_kJ_per_mol": 8.5}, "the_broken_bond_in_PBE0-D3(BJ)": {"ligand": "SH", "distances_Å": {"P–S": 2.108}, "bond_order": 1.03, "relaxed_force_constant_N_per_m": 227, "ligand's_intrinsic_charge_e": -0.09, "ligand's_Bader_charge_e": -0.29, "electronic_energy_to_part_the_unrelaxed_fragments_kJ_per_mol": 267, "their_relaxation_afterwards_kJ_per_mol": {"the rest": -1, "the ligand": 0}}, "ceilings_on_the_rate": {"method": "A rough ceiling, as no path was searched: the equilibrium constant, times the rate at which the two products would rejoin if every collision of hard spheres 5 Å across did so, and at most kT/h. A barrier to rejoining, a change of spin or the need to line up makes the real rate lower, perhaps by powers of ten. It's the forward rate alone, in the high-pressure limit, so a small molecule at a reactor's pressure can be far slower, and a surface far faster. The rates aren't checked against measurements, and an error of 10 kJ/mol changes one 8-fold at 300 °C. The methods share their entropies, whose error can be tenfold too, and isn't in the spread.", "200 °C": {"log10_of_the_rate_per_s": {"ωB97M-V": -11.5, "PBE0-D3(BJ)": -11.0, "r²SCAN-D4": -10.2, "ωB97M(2)": -11.4, "CCSD(T)": -10.6}, "spread_across_methods_in_powers_of_ten": 1.3, "in_ωB97M-V": {"set_by": "the products' parting", "ΔH_kJ_per_mol": 262, "log10_of_the_prefactor_of_exp(−ΔH/RT)_per_s": 17.4}}, "300 °C": {"log10_of_the_rate_per_s": {"ωB97M-V": -6.5, "PBE0-D3(BJ)": -6.1, "r²SCAN-D4": -5.4, "ωB97M(2)": -6.4, "CCSD(T)": -5.7}, "spread_across_methods_in_powers_of_ten": 1.1, "in_ωB97M-V": {"set_by": "the products' parting", "ΔH_kJ_per_mol": 261, "log10_of_the_prefactor_of_exp(−ΔH/RT)_per_s": 17.3}}, "400 °C": {"log10_of_the_rate_per_s": {"ωB97M-V": -3.0, "PBE0-D3(BJ)": -2.6, "r²SCAN-D4": -2.1, "ωB97M(2)": -2.9, "CCSD(T)": -2.3}, "spread_across_methods_in_powers_of_ten": 0.9, "in_ωB97M-V": {"set_by": "the products' parting", "ΔH_kJ_per_mol": 260, "log10_of_the_prefactor_of_exp(−ΔH/RT)_per_s": 17.2}}}, "species": [{"species": "PCl2(SH)", "name": "dichloro(sulfanyl)phosphine", "formula": "HCl2PS", "spin": "singlet", "starts_relaxed": {"by the learned potential": 24, "by DFT, until clearly higher": 4}, "in_PBE0-D3(BJ)": {"bonds_to_the_centre": [{"ligand": "Cl", "count": 1, "distances_Å": {"P–Cl": 2.065}, "bond_order": 0.89, "relaxed_force_constant_N_per_m": 225, "ligand's_intrinsic_charge_e": -0.27}, {"ligand": "Cl", "count": 1, "distances_Å": {"P–Cl": 2.051}, "bond_order": 0.92, "relaxed_force_constant_N_per_m": 250, "ligand's_intrinsic_charge_e": -0.24}, {"ligand": "SH", "count": 1, "distances_Å": {"P–S": 2.108}, "bond_order": 1.03, "relaxed_force_constant_N_per_m": 227, "ligand's_intrinsic_charge_e": -0.09}], "angles_degrees": {"Cl–P–Cl": [100], "Cl–P–S": [97, 103]}, "centre's_charge_e": {"intrinsic": 0.6, "Bader": 1.4}, "dipole_moment_D": 1.54, "highest_filled_level_eV": -7.71, "orbital_gap_eV": 6.36, "zero_point_energy_kJ_per_mol": 34.7, "entropy_at_298_K_J_per_mol_K": 339, "strongest_harmonic_infrared_bands_[cm⁻¹,km/mol]": [[121, 5], [488, 84], [497, 73], [510, 89], [2693, 5]], "atoms_Å": "P 0.000 0.000 0.000; Cl -1.289 1.211 -1.065; Cl 1.185 -0.688 -1.527; S -1.107 -1.773 0.270; H -1.482 -1.404 1.508"}}, {"species": "PCl2", "name": "phosphorus dichloride", "formula": "Cl2P", "spin": "doublet", "⟨S²⟩_in_ωB97M-V": 0.753, "starts_relaxed": {"by the learned potential": 8, "by DFT, until clearly higher": 3}, "in_PBE0-D3(BJ)": {"bonds_to_the_centre": [{"ligand": "Cl", "count": 2, "distances_Å": {"P–Cl": 2.034}, "bond_order": 1.05, "relaxed_force_constant_N_per_m": 269, "ligand's_intrinsic_charge_e": -0.21}], "angles_degrees": {"Cl–P–Cl": [102]}, "centre's_charge_e": {"intrinsic": 0.42, "Bader": 1.13}, "centre's_intrinsic_spin_population": 0.84, "dipole_moment_D": 0.57, "highest_filled_level_eV": -6.64, "orbital_gap_eV": 3.46, "zero_point_energy_kJ_per_mol": 7.6, "entropy_at_298_K_J_per_mol_K": 287, "strongest_harmonic_infrared_bands_[cm⁻¹,km/mol]": [[207, 1], [524, 145], [534, 38]], "atoms_Å": "P 0.000 0.000 0.000; Cl -0.631 -0.293 1.912; Cl 1.690 -1.129 -0.078"}}, {"species": "SH", "name": "sulfanyl radical", "formula": "HS", "smiles": "[SH]", "spin": "doublet", "⟨S²⟩_in_ωB97M-V": 0.753}], "run_times": ["search over shapes, conformers and spins, with the learned potential OrbMol-v2, 3 runs (2 to 5 atoms): 11 to 21 s each on 4 vCPUs (AMD EPYC).", "PBE0-D3(BJ) relaxations and vibrations, in the DFT code, 3 runs (2 to 5 atoms): 5 to 104 s each on 4 vCPUs (AMD EPYC).", "single points in four functionals, with PBE0's charges and bond orders, in the DFT code, 3 runs (2 to 5 atoms): 8 to 38 s each on 4 vCPUs (AMD EPYC).", "CCSD(T) in a triple-zeta basis, and MP2 in a quadruple-zeta one, in the DFT code (5 atoms): 19 s on 8 vCPUs (AMD EPYC).", "CCSD(T) in a triple-zeta basis, and MP2 in a quadruple-zeta one, in the DFT code, 2 runs (2 to 3 atoms): 4 to 9 s each on 4 vCPUs (AMD EPYC).", "PBE0-D3(BJ) single points of the two unrelaxed fragments, in the DFT code (3 atoms): 4 s on 4 vCPUs (AMD EPYC)."]}